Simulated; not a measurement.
{"formula": "AcI3", "space_group": "P6_3/m", "property": "Bader charges", "method": {"name": "r²SCAN+rVV10, with Bader's analysis of the density", "program": "our DFT code", "known_error": "In our tests on over 100 crystals, our DFT code's and VASP's mean charges of an element differed by 0.01 e in the median, and by about 0.3 e at most, in perchlorates, where our DFT code's match a calculation with all the electrons."}, "notes": ["A Bader charge is not an oxidation state: in a salt it's usually smaller, and in an alloy it also counts how the atoms share the space.", "Our own script averages the atoms' charges, and gives any maximum of the density on a bond between two like atoms of a non-metal or metalloid to those atoms.", "The values leave out spin–orbit coupling.", "The remaining notes are on the crystal's structure and ground state.", "The gap of a halide in r²SCAN+rVV10 is typically 25 to 35% too narrow, by our tests.", "With spin–orbit coupling a gap in r²SCAN+rVV10 is usually too narrow, so it needn't be nearer the real one than the gap without."], "structure": {"cell": {"a": 8.85, "c": 4.931}, "sites": [["Ac", "2c", "1/3", "2/3", 0.25], ["I", "6h", 0.3823, 0.0855, 0.25]], "relaxed_in": "r²SCAN+rVV10", "starting_structure": "a calculated one from the Alexandria database"}, "values": {"mean_charges_e": {"Ac": 2.05, "I": -0.68}, "mean_basin_volumes_Å3": {"Ac": 25.8, "I": 45.0}}, "ground_state": {"method": "r²SCAN+rVV10", "program": "our DFT code", "energy_above_hull_meV_per_atom": 0, "magnetic_order": "none"}, "notes_on_the_results": {"notes": ["The basins leave out 4% of the cell, where the density is under 0.001 electrons per bohr³."]}, "run_times": {"this_property": ["Our DFT code, r²SCAN+rVV10 single point with Bader charges (8 atoms, 200 k-points): 44 s on 4 vCPUs (Intel Xeon)."]}}